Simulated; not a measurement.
{"formula": "AcCoSbO6", "space_group": "C2", "property": "altermagnetism and spin splitting", "method": {"name": "r²SCAN+U (U = 2.3 eV on Co)", "program": "dft", "known_error": "Its classing of a given order agreed with a second analysis for all 137 antiferromagnets in our tests, so it is as sure as the calculated order and structure."}, "notes": ["In the calculated order, spins are opposed in all of the Co–Co pairs at 5.10 Å and in none at 5.12 Å. The real crystal's pattern can be another.", "The values leave out spin–orbit coupling.", "The remaining notes are on the crystal's structure and ground state.", "The crystal's structure is within 0.1 Å of space group P312.", "In our tests on oxides, the gap in r²SCAN with a U missed measured ones by 0.5 eV on average, and was about as often too wide as too narrow.", "r²SCAN+U can choose the wrong magnetic order, or give one to a crystal that really has none.", "With a U, an order of the d orbitals can distort a crystal far more than it really does."], "caution": "The crystal's structure or ground state is in some doubt; see the notes after the results.", "structure": {"cell": {"a": 5.125, "b": 8.825, "c": 5.413, "beta": 90.52}, "sites": [["Co", "2a", 0, 0, 0], ["Ac", "2b", 0, 0.6685, 0.5], ["Sb", "2a", 0, 0.3368, 0], ["O", "4c", 0.118, 0.1628, 0.2017], ["O", "4c", 0.1792, 0.8652, 0.201], ["O", "4c", 0.1996, 0.4828, 0.2036]], "relaxed_in": "r²SCAN+U (U = 2.3 eV on Co)", "starting_structure": "a calculated one from the Alexandria database"}, "values": {"is_altermagnet": false, "largest_spin_moment_within_a_sphere_μB": 0.97}, "ground_state": {"method": "r²SCAN+U", "program": "dft", "energy_above_hull_meV_per_atom": 31, "magnetic_order": "antiferromagnetic"}, "notes_on_the_results": {"notes": ["It isn't an altermagnet, since a translation takes one spin's atoms to the other's, which makes the two spins' bands the same at every k-point. None of the orders that were searched is one.", "The remaining notes are on the crystal's structure and ground state.", "The crystal's relaxation began in space group P312 with 9 atoms in the primitive cell, and didn't keep that symmetry."]}}